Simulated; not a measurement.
{"formula": "Sc2MgZn2", "space_group": "P4/mbm", "property": "relaxed structure and formation energy", "method": {"name": "r²SCAN", "program": "dft", "known_error": "On alloys and other crystals with few anions or none in our tests, it missed measured formation enthalpies by 0.05 eV per atom and volumes by 1.5% on average. Its competing phases and elements may have used any of our builds. Put on one zero, their energies agreed within 0.13 meV per atom in nine of ten, but about one magnetic run in fifty ended in another state."}, "notes": ["A learned potential took the relaxation's first steps, and DFT finished it. No distortion of lower symmetry was looked for, except any that an order of spins or orbitals brings, so the crystal may be unstable against one.", "The hull is built from a list of measured and predicted phases of these elements, in the same method. Most of those were relaxed by a learned potential and then loosely by DFT, which in a few left the potential's cell as it was.", "In our tests the cohesive energies of 22 transition metals missed by 0.4 eV per atom on average, and a compound carries its elements' errors in proportion.", "The states at the Fermi level are averaged over about 0.1 eV.", "The formation energy is relative to hcp Sc (ferromagnetic in r²SCAN, unlike the real metal; the moments lower that metal by about 40 meV per Sc atom), hcp Mg and hcp Zn.", "Our list of phases has no other structure of this formula, so none was compared."], "values": {"formation_energy_eV_per_atom": -0.31, "energy_above_hull_meV_per_atom": 16, "cohesive_energy_eV_per_atom": 2.85, "band_gap_eV": 0.0, "states_at_fermi_level_per_eV_per_atom": 0.59, "unenhanced_sommerfeld_coefficient_mJ_per_K2_per_mol_of_atoms": 1.4, "density_g_per_cm3": 4.15, "volume_Å3_per_atom": 19.62, "magnetic_order": "none", "dimensions_of_bonding": 3, "is_polar": false, "nearest_neighbours_Å": {"Zn–Zn": 2.65, "Sc–Zn": 2.8, "Mg–Zn": 2.91}, "neighbours": {"Sc": "6 Zn (2 at 2.80 and 4 at 2.84 Å), 4 Mg at 3.29 Å and 3 Sc (1 at 3.50 and 2 at 3.60 Å)", "Mg": "4 Zn at 2.91 Å, 8 Sc at 3.29 Å and 2 Mg at 3.60 Å", "Zn": "1 Zn at 2.65 Å, 6 Sc (2 at 2.80 and 4 at 2.84 Å) and 2 Mg at 2.91 Å"}, "lowest_mixture_of_other_formulas": [{"formula": "ScZn", "space_group": "Pm-3m", "share_of_atoms": 0.8, "formation_energy_eV_per_atom": -0.407, "structure_is_from": "the Materials Project"}, {"formula": "Mg", "share_of_atoms": 0.2}], "energy_above_that_mixture_meV_per_atom": 16}, "structure": {"cell": {"a": 7.388, "c": 3.595}, "sites": [["Sc", "4g", 0.1673, 0.6673, 0], ["Mg", "2b", 0, 0, 0.5], ["Zn", "4h", 0.3732, 0.8732, 0.5]], "relaxed_in": "r²SCAN", "before_relaxation": {"source": "a calculated one from the Alexandria database", "space_group": "P4/mbm", "cell": {"a": 7.456, "c": 3.583}, "sites": [["Sc", "4g", 0.1669, 0.6669, 0], ["Mg", "2b", 0, 0, 0.5], ["Zn", "4h", 0.3722, 0.8722, 0.5]]}}, "notes_on_the_results": {"notes": ["No lower state came from starting with parallel or opposed spins. The first, coarse run had moments, which died in the relaxation."]}, "run_times": {"relaxation_and_ground_state": ["The learned potential PET-MAD, first guess at the structure, which DFT may not use (10 atoms): 12 s on 4 vCPUs (AMD EPYC).", "r²SCAN single point, 9 runs (10 atoms): from 8 s (160 k-points, light settings) to 26 s (160 k-points, spin-polarised, light settings) on 4 vCPUs (AMD EPYC), summing to 2.1 min.", "r²SCAN single point, 3 runs (20 atoms, 96 k-points, spin-polarised, light settings): 6 to 23 s each on 16 vCPUs, summing to 37 s.", "r²SCAN relaxation, 2 runs (10 atoms, 192 k-points, spin-polarised, 6 steps): 16 to 17 s each on 16 vCPUs (AMD EPYC).", "r²SCAN single point with band energies (10 atoms, 216 k-points, bands at 138 k-points): 8 s on 16 vCPUs (AMD EPYC).", "Together these used 30 vCPU-minutes."]}}